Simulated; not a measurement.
{"formula": "AgScF5", "space_group": "Immm", "property": "altermagnetism and spin splitting", "method": {"name": "r²SCAN", "program": "dft", "known_error": "Its classing of a given order agreed with a second analysis for all 137 antiferromagnets in our tests, so it is as sure as the calculated order and structure."}, "notes": ["The remaining notes are on the crystal's structure and ground state.", "r²SCAN can choose the wrong magnetic order, or give one to a crystal that really has none."], "caution": "The crystal's structure or ground state is in some doubt; see the notes after the results.", "structure": {"cell": {"a": 3.98, "b": 6.66, "c": 8.072}, "sites": [["Ag", "2a", 0, 0, 0], ["Sc", "2c", 0.5, 0.5, 0], ["F", "2d", 0.5, 0, 0.5], ["F", "4h", 0, 0.3018, 0.5], ["F", "4i", 0, 0, 0.2506]], "relaxed_in": "r²SCAN", "starting_structure": "a calculated one from the Alexandria database"}, "values": {"is_altermagnet": false, "largest_spin_moment_within_a_sphere_μB": 0.58}, "ground_state": {"method": "r²SCAN", "program": "dft", "energy_above_hull_meV_per_atom": 66, "magnetic_order": "antiferromagnetic"}, "notes_on_the_results": {"notes": ["In the calculated order, spins are opposed in all of the Ag–Ag pairs at 3.98 Å and in half at 5.60 Å. The real crystal's pattern can be another.", "It isn't an altermagnet, since a translation takes one spin's atoms to the other's, which makes the two spins' bands the same at every k-point. None of the orders that were searched is one.", "The remaining notes are on the crystal's structure and ground state.", "Without a U, the gap in r²SCAN of a compound with moments on an open d shell can be several times too narrow."]}}